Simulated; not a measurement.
{"formula": "ZnS", "space_group": "P3m1", "property": "band gap under pressure", "method": {"name": "r²SCAN, from cells of slightly less and more volume with the shape and atoms relaxed, at 0 K", "program": "dft", "known_error": "In our tests of r²SCAN on nine mostly stiff crystals without moments, the gap's dE/d ln V was on average 1.0 eV from the measured one and its dE/dP 7 meV per GPa, though a soft crystal's error per GPa can be many times that."}, "notes": ["The remaining notes are on the crystal's structure and ground state.", "The gap in r²SCAN is typically 20 to 30% too narrow, by our tests."], "structure": {"cell": {"a": 3.809, "c": 43.623}, "sites": [["Zn", "1a", 0, 0, 0], ["Zn", "1a", 0, 0, 0.143], ["Zn", "1a", 0, 0, 0.2861], ["Zn", "1a", 0, 0, 0.4291], ["Zn", "1a", 0, 0, 0.6431], ["Zn", "1a", 0, 0, 0.786], ["Zn", "1b", "1/3", "2/3", 0.0714], ["Zn", "1b", "1/3", "2/3", 0.2145], ["Zn", "1b", "1/3", "2/3", 0.3576], ["Zn", "1b", "1/3", "2/3", 0.5718], ["Zn", "1b", "1/3", "2/3", 0.8573], ["Zn", "1c", "2/3", "1/3", 0.5004], ["Zn", "1c", "2/3", "1/3", 0.7145], ["Zn", "1c", "2/3", "1/3", 0.9287], ["S", "1a", 0, 0, 0.0535], ["S", "1a", 0, 0, 0.1966], ["S", "1a", 0, 0, 0.3396], ["S", "1a", 0, 0, 0.4826], ["S", "1a", 0, 0, 0.6966], ["S", "1a", 0, 0, 0.8395], ["S", "1b", "1/3", "2/3", 0.125], ["S", "1b", "1/3", "2/3", 0.2681], ["S", "1b", "1/3", "2/3", 0.4112], ["S", "1b", "1/3", "2/3", 0.6253], ["S", "1b", "1/3", "2/3", 0.9108], ["S", "1c", "2/3", "1/3", 0.5539], ["S", "1c", "2/3", "1/3", 0.7681], ["S", "1c", "2/3", "1/3", 0.9822]], "relaxed_in": "r²SCAN", "starting_structure": "a calculated one from the Materials Project"}, "values": {"gap_slope_with_pressure_meV_per_GPa": 59.1, "gap_slope_with_log_volume_eV": -4.64, "least_direct_gap_slope_with_log_volume_eV": -4.64, "hydrostatic_bulk_modulus_GPa": 78.5}, "measured": ["Measured on ZnS (sphalerite, F-43m): bulk modulus 77.1 GPa (298 K, adiabatic).", "Measured on ZnS (β, F-43m): bulk modulus 76.6 GPa.", "Measured on ZnS (phase not stated): pressure slope of the gap 65 meV/GPa (direct gap E0).", "Measured on ZnS (phase not stated): pressure slope of the gap 58 meV/GPa.", "Measured on ZnS (phase not stated): pressure slope of the gap 57 meV/GPa."], "ground_state": {"method": "r²SCAN", "program": "dft", "energy_above_hull_meV_per_atom": 0, "band_gap_eV": 2.73, "magnetic_order": "none"}, "notes_on_the_results": {"notes": ["With 2% less and more volume (steps of 0.02 in ln V), and the shape and atoms relaxed, the pressure changes by +1.64 and −1.50 GPa, which is a bulk modulus of 78.5 GPa. Each 1% of volume changes a by 0.34% and c by 0.32%.", "The r²SCAN gap changes by +93 meV when squeezed and by −92 meV when stretched, so dE/d ln V is −4.64 eV and dE/dP is 59.1 meV per GPa.", "The gap stays direct, so the least direct gap has nearly the same slope."]}, "run_times": {"this_property": ["r²SCAN relaxation in a fixed cell, 5 runs (28 atoms, 100 k-points): from 18 s (1 step) to 37 s (3 steps) on 16 vCPUs (AMD EPYC), summing to 2.2 min.", "r²SCAN single point with band energies, 3 runs (28 atoms, 36 k-points, bands at 19 k-points): 18 s each on 16 vCPUs (AMD EPYC), summing to 54 s.", "Together these used 49 vCPU-minutes."]}}